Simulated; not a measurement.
{"property": "core-level binding energies and their shifts (XPS)", "surface": "hydroxylated monoclinic HfO₂(-111), with 2.3 terminal OH and 2.3 bridging OH per nm²", "species": "What this step leaves on the surface.", "step": "First ligand exchange, on hydroxylated monoclinic HfO₂(-111), with 2.3 terminal OH and 2.3 bridging OH per nm²: ZrCp(NMe₂)₃ binds at O–H and loses NMe₂ as HNMe₂", "equation": "O–H* + ZrCp(NMe₂)₃ → O–Zr(C₅H₅)(NMe₂)₂* + HNMe₂", "notation": "A star marks what is bound to the surface. Cp is cyclopentadienyl and NMe₂ is dimethylamido.", "molecules": ["ZrCp(NMe₂)₃, (cyclopentadienyl)tris(dimethylamido)zirconium", "HNMe₂, dimethylamine"], "structure_from": "r²SCAN+rVV10 in our DFT code relaxed it, after a search with a learned potential. In that functional the step's energy is -3.24 eV, where a negative one is downhill. That doesn't show that the step occurs, and the product may have lower forms.", "series": ["Core levels after a step on several surfaces: ZrCp(NMe₂)₃ binds at X–H and loses NMe₂ as HNMe₂, changing the surface", "Core levels after a step on hydroxylated monoclinic HfO₂(-111), with 2.3 terminal OH and 2.3 bridging OH per nm²: M(C₅H₅)(NMe₂)₃ binds at O–H and loses NMe₂ as HNMe₂, changing the central atom M", "Core levels after a step on hydroxylated monoclinic HfO₂(-111), with 2.3 terminal OH and 2.3 bridging OH per nm²: a precursor of Zr binds at O–H and loses NMe₂ as HNMe₂, changing the rest of the precursor", "Core levels after a step on hydroxylated monoclinic HfO₂(-111), with 2.3 terminal OH and 2.3 bridging OH per nm²: ZrCp(NMe₂)₃ loses one NMe₂ after another, the first as it arrives from the gas, changing the number of ligands already lost"], "slab": "The slab was cut from the bulk crystal, with 3 trilayers, of which the lowest is held. Water was split on it, at places that were sought with the learned potential PET-MAD and ranked in r²SCAN+rVV10. Its back has the same ending, which is held too. Here its cell has 78 O, 36 Hf, 28 H, Zr, 9 C and 2 N in all, on 1.31 nm², which makes 0.76 of the added species per nm². A terminal OH can lean over to bridge two Hf at almost no change of energy, so an adsorbate can move it. On the like face of ZrO₂ every OH is bridging.", "definition": "A binding energy is the energy that takes one electron out of that atom's core shell, with the other electrons relaxed and the nuclei held, as in the main line of an X-ray photoelectron spectrum (XPS). It counts from the clean face's vacuum level, with the substrate's own lines held where they are on the clean face, as spectra are aligned in practice. A measured spectrum counts from the sample's Fermi level, and so lies several eV lower, so it's the distances between the lines here, the substrate's included, that compare with one. A shift is this line less the other, so that a positive one is a higher binding energy. Its initial-state part is the change in the depth of the shell's Kohn–Sham level without a hole, and its final-state part is the rest, which is negative where the hole is better screened. Satellites, multiplets and vibrations are left out.", "method": "Plane-wave PAW DFT in VASP 6.6.1, in r²SCAN, HSE06 and PBEsol, all on that one structure, with a cutoff of 450 eV, real-space projectors, Gaussian smearing of 0.05 eV, the Γ point, and the Coulomb kernel cut off across the vacuum. The PAW files are O, Hf_sv_GW, H, Zr_sv, C and N_GW. Each energy is the difference of two self-consistent total energies, with and without the hole (ΔSCF). The hole is spherical and has no spin, and the rest of the core is frozen. The runs have no spin. The electron leaves the slab. Our own classical correction turns the thin slab, with a hole in every cell, into a thick solid with one hole. It treats the hole as a charge in a layered dielectric (after Komsa and Pasquarello, Phys. Rev. Lett. 110, 095505, 2013), whose permittivity is the slab's own answer to a field in r²SCAN. With a hole the bands' fillings are held, with few or no empty bands, so VASP's warnings of too few bands and of their order are expected. The energy is minimised until a step gains under 3 meV, or for at most 16 steps (twice, if those still gain over 30), in PBEsol from the ground state's orbitals, and then in each other functional from the last one's. That aims at the state which grows out of the ground state, though where the hole pulls an empty level down, electrons can drift into it. Charges are Bader's, from critic2, and count the hole's own. They're only a rough guide to a shift, since a hole makes its atom's basin swell, and the border between two atoms of one element moves easily. So a species' gain of Bader electrons overstates what the hole draws from the slab, most of all where its atom is bonded to the surface. A bond here is a distance within about 0.4 Å of the sum of two covalent radii.", "scale": "The calculation gives only differences, so each functional is made to match one measured line of each element, which no shift depends on: Zr 3d5/2 at 178.8 eV from the Fermi level in zirconium (as given by the X-Ray Data Booklet), with HSE06 made to match r²SCAN on ZrCl4 gas instead; N 1s at 405.52 eV in NH3 gas (as given by Jana and Herbert, 2023); C 1s at 290.84 eV in CH4 gas (as given by Wang and Chong, 2025); Hf 4f7/2 at 14.2 eV from the Fermi level in hafnium (as given by the X-Ray Data Booklet), with HSE06 made to match r²SCAN on HfCl4 gas instead; O 1s at 539.9 eV in H2O gas (as given by Ozaki et al., 2016). ", "known_errors": "Our lab check was on OH, water and small molecules on oxides, half of them on TiO₂. r²SCAN missed 14 measured shifts between two lines of one element in one sample by 0.30 eV on average, or 11% of their mean size (HSE06 by 0.31 eV and PBEsol by 0.29 eV), and by 1.1 at most, and had the right sign in 14 of the 14 of 0.2 eV or more. It missed 4 distances between lines of unlike elements by 0.34 eV on average, or 0.16% (HSE06 by 0.26 eV and PBEsol by 0.53 eV), and by 0.5 at most. That met our own marks. It had no case like this one, with such a species on this sort of substrate, so these values' errors may be larger. A transition metal's own line in a compound is less sure: r²SCAN missed 6 measured shifts of Ti, Cr, Fe and Co between gases by 0.45 eV on average, or 18% (HSE06 by 0.30 eV). The scale of Zr and Hf is set in a metallic crystal, and carries over to other materials less well. On such scales r²SCAN's binding energies of gases were off from measurements by -0.1 to +0.1 eV for Sn, -1.2 to -0.3 eV for Ti, -1.1 to -0.3 eV for Cr, +0.3 to +0.4 eV for Fe and +0.2 to +0.9 eV for Co (at most 0.3%), and no other element was tested. A distance between such a line and another element's has that error too, and shifts between like compounds should be surer. On the molecules by which we chose the PAW files, r²SCAN's shifts differed on average from those of all-electron PySCF, whose whole core relaxes, by 0.05 eV for Zr (2%; 4 molecules; 0.05 eV in the final-state part alone), 0.04 eV for N (1%; 8 molecules; 0.02 eV in the final-state part alone), 0.05 eV for C (1%; 10 molecules; 0.03 eV in the final-state part alone), 0.04 eV for Hf (2%; 3 molecules; 0.25 eV in the final-state part alone) and 0.03 eV for O (2%; 8 molecules; 0.05 eV in the final-state part alone). In tests on a few insulators and semiconductors, a line moved by 0.03 eV on average and 0.16 at most with the holes twice as far apart, at the same coverage (21 holes, in PBEsol); by 0.03 eV on average and 0.10 at most with a thicker slab (9 holes, in PBEsol); by 0.01 eV on average and 0.08 at most with a finer k-mesh (15 holes, in PBEsol); by 0.03 eV on average and 0.13 at most with a cutoff of 600 eV and exact projectors (9 holes, in r²SCAN). Between our thin slabs of one compound, the distance of the substrate's own lines from each other varies by up to about 0.4 eV (0.7 in SrTiO₃). No shift of a surface species from a free molecule was checked against measurements, and such a one also has the error of the face's vacuum level. The lines are for this coverage, and include the field of the species in the other cells. In three PBEsol tests outside metals, a quarter of the coverage moved a line by 0.14 to 0.37 eV, or 14 to 27% of the species' change to the vacuum level. A line also depends on its structure: bonds 0.02 Å shorter moved one molecule's Hf 4f by 0.22 eV.", "substrate": {"about": "Its own lines are of a hole on one atom near the clean slab's middle, which is only 5 Å under its outermost atoms, moved by their initial-state shifts to the mean of that element's atoms there.", "binding_energy_eV": {"Hf 4f7/2": {"r²SCAN": 21.33, "HSE06": 21.31, "PBEsol": 20.97}, "O 1s": {"r²SCAN": 535.2, "HSE06": 535.2, "PBEsol": 535.35}}, "standard_deviation_of_those_atoms'_levels_in_r²SCAN_eV": {"Hf": 0.05, "O": 0.21}, "electronic_permittivity_in_the_slab's_middle_in_r²SCAN": 4.5, "change_of_the_vacuum_level_from_the_clean_face's_in_r²SCAN_eV": -0.53}, "lines": [{"line": "Zr 3d5/2", "atom": "Zr1", "which_is": "Zr in C9H17N2Zr, bonded to 2 N and 5 C, and to 2 O of the surface", "atoms_like_it_with_itself": 1, "bond_lengths_ang": {"N": [2.24, 2.27], "C": [2.59, 2.59, 2.6, 2.61, 2.62], "surface O": [1.95, 2.23]}, "height_over_the_clean_face's_outermost_heavy_atom_ang": 1.0, "binding_energy_eV": {"r²SCAN": 186.1, "HSE06": 186.07, "PBEsol": 185.81}, "shifts": [{"from": "free ZrCp(NMe2)3's Zr bonded to 3 N and 5 C", "eV": {"r²SCAN": 0.64, "HSE06": 0.67, "PBEsol": 0.62}, "initial-state_part_in_r²SCAN_eV": 1.56, "final-state_part_in_r²SCAN_eV": -0.92}], "in_r²SCAN": {"bader_charge_without_and_with_the_hole_e": [2.36, 2.24], "species'_gain_of_bader_electrons_with_the_hole": 0.38, "correction_for_the_hole's_images_already_included_eV": 2.77}}, {"line": "N 1s", "atom": "N2", "which_is": "N in C9H17N2Zr, bonded to 2 C and Zr, and to Hf of the surface", "atoms_like_it_with_itself": 2, "bond_lengths_ang": {"C": [1.47, 1.47], "Zr": [2.24], "surface Hf": [2.36]}, "height_over_the_clean_face's_outermost_heavy_atom_ang": 0.6, "binding_energy_eV": {"r²SCAN": 403.02, "HSE06": 403.12, "PBEsol": 403.18}, "shifts": [{"from": "free ZrCp(NMe2)3's N bonded to 2 C and Zr (the mean of 3 such atoms, at 402.79 eV in r²SCAN, which lie from 402.59 to 402.92)", "eV": {"r²SCAN": 0.23, "HSE06": 0.31, "PBEsol": 0.19}, "initial-state_part_in_r²SCAN_eV": 1.26, "final-state_part_in_r²SCAN_eV": -1.03}], "in_r²SCAN": {"bader_charge_without_and_with_the_hole_e": [-1.3, -1.21], "species'_gain_of_bader_electrons_with_the_hole": 0.22, "range_of_the_like_atoms'_initial-state_shifts_from_this_one_eV": [0.0, 0.08], "correction_for_the_hole's_images_already_included_eV": 2.69}}, {"line": "C 1s", "atom": "C3", "which_is": "C in C9H17N2Zr, bonded to 3 H and N", "atoms_like_it_with_itself": 4, "bond_lengths_ang": {"H": [1.09, 1.09, 1.09], "N": [1.48]}, "height_over_the_clean_face's_outermost_heavy_atom_ang": 1.2, "binding_energy_eV": {"r²SCAN": 290.24, "HSE06": 290.29, "PBEsol": 290.18}, "shifts": [{"from": "free ZrCp(NMe2)3's C bonded to 3 H and N", "eV": {"r²SCAN": -0.57, "HSE06": -0.52, "PBEsol": -0.62}, "initial-state_part_in_r²SCAN_eV": 0.58, "final-state_part_in_r²SCAN_eV": -1.15}], "in_r²SCAN": {"bader_charge_without_and_with_the_hole_e": [0.32, -0.79], "species'_gain_of_bader_electrons_with_the_hole": 0.15, "range_of_the_like_atoms'_initial-state_shifts_from_this_one_eV": [-0.11, 0.03], "correction_for_the_hole's_images_already_included_eV": 2.73}}, {"line": "C 1s", "atom": "C4", "which_is": "C in C9H17N2Zr, bonded to H, 2 C and Zr", "atoms_like_it_with_itself": 5, "bond_lengths_ang": {"H": [1.08], "C": [1.41, 1.42], "Zr": [2.61]}, "height_over_the_clean_face's_outermost_heavy_atom_ang": 3.0, "binding_energy_eV": {"r²SCAN": 289.62, "HSE06": 289.74, "PBEsol": 289.68}, "shifts": [{"from": "free ZrCp(NMe2)3's C bonded to H, 2 C and Zr", "eV": {"r²SCAN": -0.21, "HSE06": -0.21, "PBEsol": -0.22}, "initial-state_part_in_r²SCAN_eV": 0.62, "final-state_part_in_r²SCAN_eV": -0.83}], "in_r²SCAN": {"bader_charge_without_and_with_the_hole_e": [-0.18, -1.29], "species'_gain_of_bader_electrons_with_the_hole": 0.19, "range_of_the_like_atoms'_initial-state_shifts_from_this_one_eV": [-0.05, 0.06], "correction_for_the_hole's_images_already_included_eV": 2.94}}, {"line": "Hf 4f7/2", "atom": "Hf5", "which_is": "surface Hf bonded to 6 O, and to N of the species", "atoms_like_it_with_itself": 2, "bond_lengths_ang": {"O": [2.1, 2.11, 2.11, 2.12, 2.2, 2.27], "species N": [2.36]}, "height_over_the_clean_face's_outermost_heavy_atom_ang": -1.8, "binding_energy_eV": {"r²SCAN": 21.33, "HSE06": 21.32, "PBEsol": 20.96}, "shifts": [{"from": "the substrate's own line", "eV": {"r²SCAN": 0.0, "HSE06": 0.02, "PBEsol": -0.01}, "initial-state_part_in_r²SCAN_eV": 0.03, "final-state_part_in_r²SCAN_eV": -0.03}], "in_r²SCAN": {"bader_charge_without_and_with_the_hole_e": [2.64, 2.76], "range_of_the_like_atoms'_initial-state_shifts_from_this_one_eV": [0.0, 0.12], "correction_for_the_hole's_images_already_included_eV": 2.47}}, {"line": "O 1s", "atom": "O6", "which_is": "surface O bonded to 3 Hf, and to Zr of the species", "atoms_like_it_with_itself": 1, "bond_lengths_ang": {"Hf": [2.2, 2.22, 2.29], "species Zr": [2.23]}, "height_over_the_clean_face's_outermost_heavy_atom_ang": -1.1, "binding_energy_eV": {"r²SCAN": 535.12, "HSE06": 535.13, "PBEsol": 535.26}, "shifts": [{"from": "the substrate's own line", "eV": {"r²SCAN": -0.09, "HSE06": -0.07, "PBEsol": -0.09}, "initial-state_part_in_r²SCAN_eV": -0.03, "final-state_part_in_r²SCAN_eV": -0.06}], "in_r²SCAN": {"bader_charge_without_and_with_the_hole_e": [-1.36, -0.84], "correction_for_the_hole's_images_already_included_eV": 2.54}}, {"line": "O 1s", "atom": "O7", "which_is": "surface O bonded to Hf, and to Zr of the species", "atoms_like_it_with_itself": 1, "bond_lengths_ang": {"Hf": [2.02], "species Zr": [1.95]}, "hydrogen_bonds": ["accepted from O, 1.86 Å from the H"], "height_over_the_clean_face's_outermost_heavy_atom_ang": 0.0, "binding_energy_eV": {"r²SCAN": 534.72, "HSE06": 534.69, "PBEsol": 534.87}, "shifts": [{"from": "the substrate's own line", "eV": {"r²SCAN": -0.49, "HSE06": -0.5, "PBEsol": -0.48}, "initial-state_part_in_r²SCAN_eV": -0.39, "final-state_part_in_r²SCAN_eV": -0.1}], "in_r²SCAN": {"bader_charge_without_and_with_the_hole_e": [-1.24, -0.77], "correction_for_the_hole's_images_already_included_eV": 2.63}}], "agreement_of_the_functionals": {"shifts_whose_sign_they_agree_on": 5, "shifts_whose_sign_they_disagree_on": 0, "other_shifts_within_0.1_eV_of_zero_in_one_or_more": 2, "their_mean_span": "0.05 eV, or 16% of the shifts' mean size"}, "clean_face's_top_atoms'_binding_energies_in_r²SCAN_eV": ["O bonded to H and Hf, 0.0 Å deep: 535.96", "Hf bonded to 7 O, 1.9 Å deep: 21.28", "Hf bonded to 7 O, 2.2 Å deep: 21.59", "O bonded to H and 2 Hf, 0.6 Å deep: 536.22", "O bonded to 3 Hf, 1.3 Å deep: 534.75", "O bonded to 3 Hf, 1.2 Å deep: 535.15", "Hf bonded to 6 O, 1.9 Å deep: 21.52", "O bonded to 4 Hf, 2.8 Å deep: 535.51", "O bonded to 3 Hf, 2.0 Å deep: 534.75", "O bonded to 3 Hf, 1.7 Å deep: 535.11", "O bonded to 3 Hf, 3.2 Å deep: 535.19"], "structure": {"about": "In Å, with z along the outward normal. The atoms with lines are numbered, and the rest of the species and the slab's nearest atoms follow.", "cell_ang": [[11.87, 0.0, 0.0], [-4.945, 11.033, 0.0], [0.0, 0.0, 25.0]], "atoms": ["Zr1 0.00 0.00 0.00", "N2 1.24 -1.83 -0.37", "C3 -0.18 3.04 0.23", "C4 -0.87 -1.46 1.97", "Hf5 1.08 -1.90 -2.73", "O6 0.64 0.18 -2.13", "O7 -1.67 0.06 -1.00", "C -1.91 -0.57 1.69", "C -1.47 0.73 2.00", "C -0.15 0.64 2.50", "C 0.22 -0.72 2.49", "H -2.86 -0.82 1.25", "H -2.05 1.64 1.87", "H 0.45 1.45 2.87", "H 1.15 -1.12 2.85", "H -0.91 -2.53 1.84", "C 2.47 -1.16 0.10", "C 1.13 -3.12 0.31", "H 2.48 -1.06 1.19", "H 3.35 -1.74 -0.18", "H 2.59 -0.18 -0.37", "H 1.89 -3.81 -0.06", "H 1.29 -3.01 1.39", "H 0.14 -3.55 0.15", "N 0.89 2.08 -0.13", "C 2.05 2.45 0.71", "H 0.11 4.06 -0.01", "H -0.40 2.99 1.30", "H -1.11 2.83 -0.31", "H 2.53 3.37 0.34", "H 1.74 2.63 1.74", "H 2.81 1.67 0.71", "H -2.51 -1.58 -1.24", "Hf -1.47 0.56 -2.95", "O 1.12 -2.10 -4.82", "O 2.19 -3.69 -2.89", "O -0.20 -3.49 -2.17", "O 3.11 -1.30 -2.72", "O 3.37 1.36 -1.62", "Hf 1.55 2.17 -2.47", "O 0.50 4.05 -2.22", "H 3.90 2.09 -1.22", "O -0.97 -1.39 -3.57", "H 3.15 -5.31 -1.25", "O 4.00 -3.80 -1.00", "O 4.62 3.66 -0.95", "H 4.85 -3.87 -0.57", "O -0.20 2.13 -3.72", "O -3.44 0.01 -3.02", "O 2.62 -6.05 -1.62", "O -3.01 -2.33 -1.61", "O -2.54 2.40 -2.73", "O 2.52 1.14 -4.05", "H 5.46 3.62 -0.49", "Hf -1.29 3.98 -3.24", "Hf 0.92 -5.30 -2.68"]}, "run_times": ["the ground state of a slab in VASP, in PBEsol and then r²SCAN and then HSE06, with its answer to a field (154 atoms): 4,231 s on 16 vCPUs (AMD EPYC).", "a core hole of a slab in VASP, in PBEsol and then r²SCAN and then HSE06, 7 runs (154 atoms): 2,555 to 3,506 s each on 16 vCPUs (AMD EPYC, Intel Xeon)."]}